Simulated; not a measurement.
{"formula": "La2Pd3Sn5", "space_group": "Ibam", "property": "Mössbauer parameters", "of": {"nucleus": "119Sn"}, "method": {"name": "r²SCAN", "program": "dft", "known_error": "In our tests its isomer shifts missed 27 measured ones by 0.12 mm/s on average, and its splittings were typically a quarter off, and too large for tin(II)."}, "notes": ["The parameters are for atoms at rest. Velocities are for the γ ray of 23.87 keV. The splitting has the sign of eQVzz, for the excited level's tabulated quadrupole moment Q of −132 mb (Stone, IAEA, INDC(NDS)-0833, 2021). A site's number counts its element's sites in the structure's order.", "The isomer shift is against CaSnO₃ or SnO₂, from the density at the nucleus by a straight line that is fitted to the measured shifts of 27 sites. How well it ranks similar crystals hasn't been tested.", "Spin–orbit coupling is left out, which can move the gradients at and beside Sn. In our tests it moved some heavy elements' by next to nothing, and Bi's in Bi₂Se₃ by over half."], "values": {"sites": {"Sn1": {"isomer_shift_mm_per_s": 1.87, "quadrupole_splitting_mm_per_s": 0.61, "Vzz_1e21_V_per_m2": -6.84, "asymmetry": 0.67, "Vzz_axis": "along a"}, "Sn2": {"isomer_shift_mm_per_s": 1.89, "quadrupole_splitting_mm_per_s": 1.14, "Vzz_1e21_V_per_m2": -13.3, "asymmetry": 0.43, "Vzz_axis": "at 53° to its shortest bond (to Pd)"}, "Sn3": {"isomer_shift_mm_per_s": 1.9, "quadrupole_splitting_mm_per_s": 1.24, "Vzz_1e21_V_per_m2": -15.0, "asymmetry": 0.04, "Vzz_axis": "at 32° to its shortest bond (to Pd)"}}, "mean_isomer_shift_mm_per_s": 1.89}, "structure": {"cell": {"a": 10.964, "b": 12.961, "c": 6.638}, "sites": [["La", "8j", 0.2323, 0.3625, 0], ["Pd", "4a", 0, 0, 0.25], ["Pd", "8j", 0.1079, 0.638, 0], ["Sn", "4b", 0.5, 0, 0.25], ["Sn", "8g", 0, 0.2286, 0.25], ["Sn", "8j", 0.1603, 0.0954, 0]], "relaxed_in": "r²SCAN", "starting_structure": "a calculated one from the Alexandria database"}, "ground_state": {"method": "r²SCAN", "program": "dft", "energy_above_hull_meV_per_atom": 0, "magnetic_order": "none"}, "notes_on_the_results": {"notes": ["By Löwdin's projections, Sn1's valence shell holds 1.41 s and 2.77 p electrons, of which the p orbital along the axis of Vzz holds 1.00 electrons, and the two across it 0.88 each on average; Sn2's valence shell holds 1.37 s and 2.74 p electrons, of which the p orbital along the axis of Vzz holds 1.03 electrons, and the two across it 0.86 each on average; Sn3's valence shell holds 1.38 s and 2.79 p electrons, of which the p orbital along the axis of Vzz holds 1.06 electrons, and the two across it 0.86 each on average. These counts move charge from anions to cations, so they compare only between sites with like neighbours, and to about 0.03 electron. In our tests such counts followed large changes of a gradient, but not always those of about 10%. In a few test crystals an s electron was worth about +3.6 mm/s of shift, and a p electron −0.4."]}, "run_times": {"this_property": ["r²SCAN single point with electric field gradients, 2 runs (20 atoms): 33 s (500 k-points) and 36 s (256 k-points) on 16 vCPUs.", "r²SCAN single point (20 atoms, 256 k-points): 60 s on 16 vCPUs (Intel Xeon).", "Together these used 34 vCPU-minutes."]}}